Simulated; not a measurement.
{"material": "amorphous B₇₂N₁₄C₇H₇ at 2.452 g/cm³", "family": "covalent amorphous films", "design": {"base": "B", "second": "H", "second_percent": 7, "third": "N", "third_percent": 14, "fourth": "C", "fourth_percent": 7, "packing": 90}, "nominal_atomic_percent": {"B": 72.0, "C": 7.0, "H": 7.0, "N": 14.0}, "method": "One cell of this glass, which learned potentials quenched from the melt and DFT then relaxed. One cell's values scatter about the glass's. Springs hindered gas molecules from forming while it was hot, and where there is Si they also hinder any O from bonding to C or H. The density is an input. So fast a quench leaves far more dangling bonds than a real film has, and the composition may really crystallise or unmix. VASP then calculated the cells in r²SCAN+rVV10 at one k-point, without spin. A cell counts as relaxed if no force is over 0.15 eV/Å. A learned potential proposes how the ions follow a strain or a field, and directions in which it slides are pinned. That can leave one cell's modulus a fifth too high. The moduli are Voigt's averages, an upper bound. Neighbours are counted within 0.4 Å of the sum of their covalent radii but not across four-membered rings, and their means are over the atoms other than hydrogen. The mean bond length averages each kind of bond's median, and leaves out bonds to hydrogen. The formation energy is from the elements' crystals and molecules, whose runs had their own cutoff and k-meshes, with no correction. The electrons' responses are plain r²SCAN's. The spectrum is of independent electrons on a finer mesh, with the empty bands raised by HSE06's shift. The index is at 633 nm, from ε∞ in a finite field, with that spectrum's dispersion. A defect's absorption can pull a cell's index below √ε∞.", "check_against_measurements": {"summary": "Against measurements on deposited films, at their measured densities, this method's mean error, and its root-mean-square error in a change, were: Young's modulus 15% high and 31% (9 cases, and 4 with no value); index 31% high and 76% (10 cases, and 7 with no value); dielectric constant κ 4% low and 23% (13 cases, and 1 with no value). Over amorphous materials of all sorts, they were 1% high and 2% for 50 bond lengths, and 1% high and 13% for 53 coordination numbers. The index did no better than predicting no change. No formation energy or thermal conductivity was compared.", "properties": {"Young's modulus": {"bar": "missed, with an error in a change of 31%, against a bar of 22% and 143% for predicting no change", "least_change_taken_as_resolved": "37%"}, "dielectric constant κ": {"bar": "missed, with an error in a change of 23%, against a bar of 15% and 40% for predicting no change", "least_change_taken_as_resolved": "27%"}, "mean bond length": {"bar": "missed, with an error in a change of 2.7% among films, against a bar of 2% and 22% for predicting no change", "least_change_taken_as_resolved": "4%"}, "mean coordination number": {"bar": "missed, with an error in a change of 13% (15% among films), against a bar of 10% and 69% for predicting no change", "least_change_taken_as_resolved": "17%"}}, "failed": {"refractive index": "an error in a change of 76%, against a bar of 3.5% and 18% for predicting no change"}}, "atoms_in_the_cell": {"B": 77, "C": 7, "H": 8, "N": 15}, "density_g_per_cm3": 2.452, "youngs_modulus_gpa": 337.755, "mean_coordination": 4.919, "mean_bond_length_angstrom": 1.709, "formation_energy_ev_per_atom": -0.088, "pressure_gpa": 0.303, "bulk_modulus_gpa": 187.701, "shear_modulus_gpa": 140.72, "failures": [], "structure_from_the_learned_potential": {"cubic_cell_side_angstrom": 9.159, "positions_angstrom": {"B": [[1.847, 7.554, 7.382], [3.759, 5.296, 8.319], [6.576, 3.333, 2.655], [1.697, 5.793, 7.103], [7.024, 8.557, 0.018], [5.866, 7.394, 0.745], [6.607, 5.523, 5.301], [0.116, 8.316, 7.277], [7.273, 2.944, 4.306], [0.838, 5.152, 8.973], [8.674, 0.308, 5.019], [5.048, 3.137, 8.878], [5.406, 7.009, 7.148], [8.28, 5.79, 8.718], [0.03, 5.238, 7.306], [6.978, 4.866, 2.004], [7.342, 1.185, 7.168], [8.633, 1.88, 4.157], [5.135, 8.136, 2.221], [0.672, 0.749, 3.678], [0.498, 3.265, 1.733], [6.408, 2.354, 5.792], [7.177, 4.569, 0.217], [8.171, 6.739, 7.265], [1.96, 7.199, 3.919], [7.237, 1.825, 3.067], [7.223, 3.896, 5.679], [4.864, 0.729, 8.288], [1.826, 5.524, 4.409], [8.954, 1.559, 2.385], [2.408, 6.223, 8.681], [6.588, 7.813, 5.566], [1.506, 6.393, 1.037], [4.786, 5.9, 3.484], [8.485, 7.805, 8.81], [8.668, 3.708, 6.675], [4.418, 7.823, 4.588], [2.624, 2.071, 4.822], [0.789, 2.338, 8.697], [8.811, 3.404, 4.993], [4.079, 1.673, 1.485], [0.465, 2.198, 6.096], [8.084, 5.815, 4.057], [6.509, 1.118, 0.608], [8.797, 4.801, 2.636], [0.69, 8.013, 0.9], [6.461, 0.702, 4.18], [0.246, 8.925, 2.291], [5.819, 0.596, 2.613], [8.956, 6.536, 0.9], [7.592, 2.104, 1.424], [6.683, 8.741, 1.654], [0.472, 6.785, 6.417], [8.73, 2.148, 7.578], [1.99, 2.667, 2.684], [3.052, 0.172, 3.389], [7.164, 2.944, 7.259], [2.72, 3.456, 0.517], [0.451, 6.607, 4.765], [4.247, 6.906, 1.25], [4.798, 0.456, 6.08], [2.343, 5.883, 2.623], [1.869, 7.739, 2.242], [1.193, 8.784, 8.573], [2.59, 1.398, 7.226], [3.374, 8.369, 1.627], [7.964, 3.712, 1.427], [1.395, 4.392, 3.06], [0.261, 4.785, 4.26], [6.834, 6.074, 0.877], [5.536, 8.145, 8.366], [0.407, 8.162, 3.823], [7.918, 8.149, 2.777], [4.129, 5.349, 5.912], [2.352, 7.78, 0.29], [6.924, 7.13, 3.787], [7.91, 6.318, 2.309]], "C": [[3.899, 5.695, 2.236], [4.217, 0.445, 2.413], [8.726, 0.64, 6.591], [7.384, 8.595, 4.482], [1.196, 3.668, 0.315], [1.758, 1.131, 8.565], [6.409, 0.405, 8.118]], "H": [[4.439, 8.702, 8.771], [2.469, 1.099, 0.217], [2.432, 4.134, 5.907], [3.676, 2.592, 4.664], [4.011, 4.684, 1.871], [5.409, 3.166, 2.433], [5.918, 4.501, 7.745], [2.704, 8.005, 6.715]], "N": [[3.06, 8.191, 4.374], [6.843, 6.711, 6.495], [2.054, 1.357, 3.647], [5.125, 8.124, 5.814], [5.074, 5.37, 4.831], [3.849, 3.921, 8.839], [6.311, 3.731, 8.326], [5.011, 1.768, 0.331], [2.596, 5.149, 5.804], [4.619, 5.726, 7.221], [1.933, 2.02, 6.076], [3.968, 0.973, 7.133], [3.052, 2.631, 1.659], [5.375, 7.284, 3.47], [5.602, 1.282, 5.273]]}}, "structure_relaxed_by_dft": {"cubic_cell_side_angstrom": 9.159, "positions_angstrom": {"B": [[1.849, 7.503, 7.399], [3.73, 5.272, 8.33], [6.554, 3.318, 2.668], [1.671, 5.76, 7.126], [7.043, 8.54, 9.152], [5.828, 7.406, 0.717], [6.583, 5.555, 5.365], [0.131, 8.303, 7.289], [7.247, 2.743, 4.332], [0.875, 5.07, 8.854], [8.73, 0.265, 4.99], [5.049, 3.14, 8.871], [5.358, 7.036, 7.174], [8.313, 5.773, 8.763], [9.14, 5.226, 7.286], [6.921, 4.848, 2.047], [7.308, 1.158, 7.057], [8.727, 1.88, 4.069], [5.152, 8.174, 2.233], [0.704, 0.724, 3.712], [0.374, 3.047, 1.505], [6.344, 2.242, 5.754], [7.114, 4.592, 0.207], [8.16, 6.749, 7.29], [2.037, 7.176, 3.972], [7.272, 1.788, 3.0], [7.14, 3.859, 5.65], [4.854, 0.732, 8.323], [1.84, 5.505, 4.413], [9.063, 1.511, 2.358], [2.377, 6.165, 8.689], [6.575, 7.978, 5.759], [1.545, 6.346, 1.117], [4.871, 5.949, 3.467], [8.472, 7.732, 8.789], [8.628, 3.7, 6.619], [4.496, 7.771, 4.639], [2.611, 2.143, 4.845], [0.756, 2.271, 8.654], [8.8, 3.379, 4.943], [4.12, 1.701, 1.526], [0.466, 2.164, 6.102], [8.132, 5.988, 4.064], [6.583, 1.142, 0.508], [8.814, 4.927, 2.515], [0.733, 7.928, 0.954], [6.437, 0.907, 4.381], [0.34, 8.869, 2.326], [5.89, 0.618, 2.644], [8.962, 6.475, 0.995], [7.747, 2.105, 1.343], [6.675, 8.824, 1.6], [0.446, 6.737, 6.413], [8.687, 2.148, 7.553], [1.96, 2.647, 2.66], [3.097, 0.168, 3.434], [7.115, 2.932, 7.2], [2.721, 3.414, 0.505], [0.476, 6.6, 4.766], [4.275, 6.96, 1.273], [4.654, 0.48, 6.074], [2.396, 5.831, 2.671], [1.862, 7.831, 2.344], [1.211, 8.717, 8.597], [2.561, 1.378, 7.265], [3.389, 8.392, 1.709], [7.979, 3.783, 1.411], [1.415, 4.361, 3.058], [0.209, 4.771, 4.185], [6.713, 6.053, 0.894], [5.493, 8.162, 8.391], [0.511, 8.108, 3.851], [8.004, 8.078, 2.29], [4.105, 5.377, 5.927], [2.398, 7.721, 0.326], [7.019, 7.351, 3.771], [7.809, 6.348, 2.315]], "C": [[3.948, 5.724, 2.244], [4.278, 0.472, 2.477], [8.762, 0.645, 6.57], [7.33, 8.715, 4.651], [1.213, 3.602, 0.219], [1.724, 1.067, 8.587], [6.405, 0.389, 8.084]], "H": [[4.414, 8.761, 8.842], [2.453, 1.079, 0.234], [2.456, 4.096, 5.933], [3.52, 2.875, 4.621], [4.109, 4.726, 1.845], [5.412, 3.077, 2.376], [5.872, 4.508, 7.717], [2.73, 7.942, 6.75]], "N": [[3.135, 8.166, 4.413], [6.805, 6.738, 6.52], [2.109, 1.347, 3.677], [5.094, 8.168, 5.9], [5.059, 5.49, 4.854], [3.843, 3.896, 8.833], [6.285, 3.741, 8.292], [5.059, 1.782, 0.355], [2.582, 5.116, 5.823], [4.582, 5.736, 7.236], [1.939, 2.025, 6.11], [3.942, 1.004, 7.206], [3.049, 2.61, 1.658], [5.459, 7.355, 3.493], [5.265, 1.363, 5.183]]}}, "run_times": ["melt and quenches on learned NEPs in LAMMPS, and an anneal on PET-MAD-S 1.6, 6 runs (103 to 108 atoms): 5,021 to 6,035 s each on 4 vCPUs (AMD EPYC).", "r²SCAN+rVV10 relaxation in VASP, 6 runs (103 to 108 atoms): 412 to 808 s each on 16 vCPUs (AMD EPYC, Intel Xeon).", "r²SCAN response to a field in VASP, 2 runs (104 to 105 atoms): 471 to 995 s each on 16 vCPUs (AMD EPYC).", "r²SCAN+rVV10 force constants in VASP, 2 runs (104 to 105 atoms): 566 to 919 s each on 16 vCPUs (AMD EPYC).", "r²SCAN+rVV10 elastic constants in VASP, 6 runs (103 to 108 atoms): 461 to 1,312 s each on 16 vCPUs (AMD EPYC, Intel Xeon).", "HSE06 levels in VASP, 4 runs (104 to 108 atoms): 33 to 73 s each on 16 vCPUs (AMD EPYC, Intel Xeon).", "r²SCAN optical spectrum in VASP, 4 runs (104 to 108 atoms): 160 to 363 s each on 16 vCPUs (AMD EPYC, Intel Xeon).", "r²SCAN response to a field in VASP, with no result, 2 runs: 2,317 to 2,466 s each on 16 vCPUs (AMD EPYC, Intel Xeon)."]}